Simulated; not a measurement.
{"formula": "VSn2", "space_group": "Fddd", "property": "Bader charges", "method": {"name": "r²SCAN, with Bader's analysis of the density", "program": "our DFT code", "known_error": "In our tests on over 100 crystals, our DFT code's and VASP's mean charges of an element differed by 0.01 e in the median, and by about 0.3 e at most, in perchlorates, where our DFT code's match a calculation with all the electrons."}, "notes": ["A Bader charge is not an oxidation state: in a salt it's usually smaller, and in an alloy it also counts how the atoms share the space.", "Our own script averages the atoms' charges, and gives any maximum of the density on a bond between two like atoms of a non-metal or metalloid to those atoms.", "Electrons between the atoms, as in an electride, count as an atom's unless the density has a maximum there.", "The values leave out spin–orbit coupling.", "The remaining notes are on the crystal's structure and ground state.", "r²SCAN puts grey tin, the reference for Sn, about 0.1 eV per atom too far below white tin, the metal (against the real difference in Mehl et al., arXiv:2010.07168). So a metal's formation energy can be about 0.1 eV too high for each Sn atom, as our fit to measured intermetallics also finds, with a wide scatter. That changes its energy above the hull only where elemental Sn is a competing phase.", "r²SCAN can give a metal moments that are too large, or that the real one lacks, and can choose the wrong order.", "r²SCAN's large moments on V made several metals' volumes over 5% too large in our tests."], "caution": "The crystal's structure or ground state is in some doubt; see the notes after the results.", "structure": {"origin_choice": 2, "cell": {"a": 5.513, "b": 9.616, "c": 18.75}, "sites": [["V", "16g", 0.125, 0.125, 0.2521], ["Sn", "16f", 0.125, 0.2904, 0.125], ["Sn", "16g", 0.125, 0.125, 0.5421]], "relaxed_in": "r²SCAN", "starting_structure": "a measured one from the Crystallography Open Database"}, "values": {"mean_charges_e": {"V": 0.64, "Sn": -0.32}, "mean_basin_volumes_Å3": {"V": 12.8, "Sn": 24.7}}, "ground_state": {"method": "r²SCAN", "program": "our DFT code", "energy_above_hull_meV_per_atom": 38, "magnetic_order": "antiferromagnetic"}, "notes_on_the_results": {"notes": ["The remaining notes are on the crystal's structure and ground state.", "Learned potentials relaxed some other structures of this formula and put them higher, and DFT didn't calculate them, so one may still be lower.", "In its magnetic order, a distortion strains the crystal by up to 0.4% and shifts atoms by up to 0.06 Å, which is averaged out in the structure that is given."]}, "run_times": {"this_property": ["Our DFT code, r²SCAN single point with Bader charges (24 atoms, 200 k-points, spin-polarised): 3.2 min on 16 vCPUs (AMD EPYC)."]}}